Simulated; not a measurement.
{"material": "amorphous In₈₅W₁₀Al₅ oxide", "family": "amorphous oxide semiconductors", "design": {"base": "In", "second": "W", "second_percent": 10, "third": "Al", "third_percent": 5, "fourth": null, "fourth_percent": 0}, "nominal_atomic_percent": {"Al": 1.89, "In": 32.08, "O": 62.26, "W": 3.77}, "method": "One cell of this glass, which learned potentials quenched from the melt and DFT then relaxed. One cell's values scatter about the glass's. Springs kept the hot anions from pairing. So fast a quench leaves more disorder than a real glass has, and the composition may really crystallise or unmix. VASP then calculated the cells in r²SCAN+rVV10 at one k-point, without spin. A cell counts as relaxed if no force is over 0.15 eV/Å. A learned potential proposes how the ions follow a strain or a field, and directions in which it slides are pinned. That can leave one cell's modulus a fifth too high. The moduli are Voigt's averages, an upper bound. Neighbours are counted within 1.32 times the cation's usual distance to its three nearest anions, and their means are over the cations. The mean bond length averages each kind of bond's median. The formation energy is from the elements' crystals and molecules, whose runs had their own cutoff and k-meshes, with no correction. The electrons' responses are plain r²SCAN's. ε∞ is from our DFT code, by perturbation theory on a 3×3×3 mesh, with the cells as VASP had relaxed them. The ions' part of κ is VASP's, with Born charges from a finite field at one k-point. The spectrum is VASP's, of independent electrons on a 3×3×3 mesh, with the empty bands raised by HSE06's shift. Tauc's line is fitted where α is 30,000 to 200,000 per cm, and no gap is given where it ends well below the cells' lowest transitions. The index is at 633 nm, from our DFT code's ε∞, with that spectrum's dispersion.", "check_against_measurements": {"summary": "Against measurements on dense films and bulk glasses of oxides and oxynitrides, this method's mean error, and its root-mean-square error in a change, were: density 1% low and 5% (45 cases); Young's modulus 18% low and 21% (29 cases); index 1% high and 3% (34 cases); dielectric constant κ 3% low and 37% (76 cases); Tauc gap 13% low and 23% (31 cases, and 1 with no value). Over amorphous materials of all sorts, they were 1% high and 2% for 50 bond lengths, and 1% high and 13% for 53 coordination numbers. No formation energy or thermal conductivity was compared. Those cases had ε∞ from VASP's finite field at one k-point, so the index and κ with our DFT code's ε∞ haven't been compared with measurements.", "properties": {"density": {"bar": "met", "least_change_taken_as_resolved": "12%"}, "Young's modulus": {"bar": "missed, with an error in a change of 21% (23% among films), against a bar of 11% and 64% for predicting no change", "least_change_taken_as_resolved": "26%"}, "refractive index": {"bar": "missed, with an error in a change of 4.1% among films, against a bar of 3.5% and 19% for predicting no change", "least_change_taken_as_resolved": "7%"}, "dielectric constant κ": {"bar": "missed, with an error in a change of 37% (45% among films), against a bar of 15% and 90% for predicting no change", "least_change_taken_as_resolved": "57%"}, "mean bond length": {"bar": "missed, with an error in a change of 2.7% among films, against a bar of 2% and 22% for predicting no change", "least_change_taken_as_resolved": "4%"}, "mean coordination number": {"bar": "missed, with an error in a change of 13% (15% among films), against a bar of 10% and 69% for predicting no change", "least_change_taken_as_resolved": "17%"}}}, "atoms_in_the_cell": {"Al": 2, "In": 32, "O": 63, "W": 4}, "density_g_per_cm3": 6.909, "youngs_modulus_gpa": 96.007, "mean_coordination": 5.526, "mean_bond_length_angstrom": 2.112, "formation_energy_ev_per_atom": -1.922, "static_dielectric_constant": 16.907, "refractive_index": 2.166, "bulk_modulus_gpa": 98.269, "shear_modulus_gpa": 35.899, "electronic_dielectric_constant": 4.441, "hse06_gap_between_levels_at_gamma_ev": 2.605, "failures": [], "structure_from_the_learned_potential": {"cubic_cell_side_angstrom": 10.99, "positions_angstrom": {"Al": [[7.636, 9.899, 8.029], [4.378, 0.166, 5.249]], "In": [[2.155, 7.537, 7.981], [10.465, 3.655, 4.299], [8.628, 5.818, 2.986], [9.733, 1.596, 9.385], [4.498, 9.817, 9.789], [10.369, 9.33, 8.639], [3.335, 2.319, 10.286], [6.477, 8.767, 3.486], [8.771, 7.184, 6.032], [0.429, 3.937, 1.051], [1.026, 3.785, 7.824], [8.312, 3.968, 7.279], [1.398, 0.609, 3.658], [5.817, 1.527, 7.405], [1.565, 5.677, 4.703], [3.411, 8.45, 4.23], [3.296, 3.772, 2.575], [5.674, 5.394, 5.13], [4.628, 0.65, 2.026], [3.367, 2.985, 5.724], [6.449, 3.729, 1.838], [2.011, 0.454, 7.917], [6.703, 2.119, 10.207], [7.517, 9.888, 0.175], [9.678, 9.262, 3.031], [6.798, 2.417, 4.469], [0.65, 9.279, 5.736], [5.248, 8.226, 6.863], [9.342, 1.518, 1.866], [9.795, 0.944, 5.904], [1.08, 0.172, 0.395], [7.498, 5.737, 10.466]], "O": [[4.995, 2.611, 3.028], [0.918, 6.058, 0.456], [2.968, 0.185, 9.923], [2.368, 7.007, 2.942], [4.286, 5.408, 9.809], [4.019, 8.264, 8.569], [7.459, 1.849, 2.548], [10.138, 2.819, 7.735], [7.82, 9.624, 2.161], [9.794, 10.047, 4.899], [10.597, 1.668, 3.76], [5.489, 10.196, 0.539], [6.724, 4.882, 8.658], [1.44, 9.463, 7.703], [2.447, 3.499, 0.699], [1.299, 4.261, 3.057], [1.519, 9.069, 0.803], [5.996, 7.355, 10.536], [1.192, 5.764, 8.329], [3.94, 9.594, 5.959], [9.328, 6.613, 10.755], [10.541, 10.735, 1.858], [4.844, 10.232, 3.602], [10.708, 7.579, 2.298], [7.619, 2.218, 8.324], [9.407, 5.771, 8.183], [9.048, 10.914, 7.64], [7.566, 3.747, 0.105], [2.488, 0.793, 1.815], [10.327, 8.109, 6.904], [2.098, 7.389, 5.768], [8.696, 2.71, 5.463], [7.069, 6.057, 1.526], [5.597, 3.407, 6.173], [6.113, 10.667, 8.57], [7.589, 5.543, 6.105], [3.652, 4.768, 4.508], [8.28, 0.85, 10.829], [8.349, 9.107, 9.465], [0.427, 7.749, 9.536], [10.793, 4.324, 9.999], [6.1, 0.706, 5.492], [6.984, 4.49, 3.728], [8.282, 7.681, 3.975], [4.682, 5.058, 1.519], [5.076, 2.019, 0.476], [0.858, 0.54, 6.079], [4.889, 6.119, 7.082], [5.321, 7.509, 4.795], [0.138, 0.037, 9.526], [3.264, 7.267, 0.412], [3.288, 4.103, 7.54], [7.259, 8.645, 6.856], [5.002, 2.83, 8.967], [3.221, 1.316, 4.427], [10.752, 2.023, 0.389], [5.013, 7.867, 2.251], [1.234, 3.767, 5.729], [1.75, 2.26, 8.93], [9.643, 4.076, 2.297], [1.618, 9.538, 3.907], [3.801, 1.117, 6.881], [10.257, 5.726, 4.672]], "W": [[10.564, 6.064, 9.527], [4.893, 6.762, 0.873], [4.854, 4.731, 8.33], [1.334, 7.465, 1.492]]}}, "structure_relaxed_by_dft": {"cubic_cell_side_angstrom": 10.956, "positions_angstrom": {"Al": [[7.622, 9.834, 7.987], [4.346, 0.175, 5.228]], "In": [[2.153, 7.491, 7.951], [10.39, 3.662, 4.286], [8.58, 5.822, 2.886], [9.73, 1.609, 9.37], [4.486, 9.735, 9.793], [10.345, 9.286, 8.615], [3.332, 2.328, 10.25], [6.466, 8.781, 3.479], [8.784, 7.14, 5.968], [0.417, 3.909, 1.044], [0.996, 3.777, 7.822], [8.28, 3.954, 7.255], [1.365, 0.604, 3.629], [5.809, 1.499, 7.393], [1.551, 5.664, 4.685], [3.399, 8.423, 4.191], [3.266, 3.749, 2.578], [5.656, 5.387, 5.099], [4.627, 0.675, 2.024], [3.328, 2.984, 5.719], [6.384, 3.707, 1.804], [2.016, 0.442, 7.899], [6.705, 2.1, 10.195], [7.493, 9.813, 0.164], [9.684, 9.205, 3.01], [6.764, 2.429, 4.451], [0.66, 9.249, 5.727], [5.231, 8.21, 6.832], [9.289, 1.455, 1.866], [9.757, 0.943, 5.893], [1.11, 0.17, 0.383], [7.465, 5.761, 10.364]], "O": [[4.965, 2.603, 3.08], [0.91, 5.985, 0.418], [2.991, 0.189, 9.903], [2.344, 6.963, 2.922], [4.368, 5.394, 9.81], [4.004, 8.226, 8.535], [7.411, 1.837, 2.53], [10.097, 2.78, 7.671], [7.819, 9.647, 2.161], [9.762, 10.001, 4.878], [10.532, 1.667, 3.756], [5.488, 10.239, 0.536], [6.727, 4.855, 8.591], [1.445, 9.415, 7.705], [2.444, 3.515, 0.684], [1.268, 4.218, 3.054], [1.585, 9.061, 0.83], [5.989, 7.442, 10.487], [1.186, 5.745, 8.372], [3.909, 9.57, 5.936], [9.301, 6.551, 10.837], [10.56, 10.694, 1.87], [4.824, 10.221, 3.593], [10.682, 7.533, 2.218], [7.612, 2.189, 8.308], [9.352, 5.774, 8.226], [9.025, 10.857, 7.613], [7.53, 3.774, 0.084], [2.496, 0.826, 1.808], [10.322, 8.055, 6.882], [2.109, 7.364, 5.754], [8.646, 2.711, 5.436], [6.967, 6.085, 1.452], [5.579, 3.42, 6.207], [6.09, 10.587, 8.529], [7.575, 5.523, 6.068], [3.627, 4.76, 4.509], [8.269, 0.82, 10.801], [8.331, 9.031, 9.425], [0.416, 7.736, 9.585], [10.724, 4.255, 9.946], [6.074, 0.709, 5.467], [6.957, 4.506, 3.674], [8.253, 7.647, 3.913], [4.648, 5.066, 1.572], [5.081, 2.102, 0.516], [0.852, 0.524, 6.07], [4.872, 6.102, 7.059], [5.309, 7.499, 4.765], [0.139, 0.029, 9.503], [3.25, 7.21, 0.398], [3.256, 4.097, 7.549], [7.252, 8.596, 6.796], [5.0, 2.807, 8.94], [3.173, 1.313, 4.424], [10.716, 1.999, 0.413], [4.981, 7.889, 2.229], [1.205, 3.761, 5.725], [1.725, 2.241, 8.915], [9.587, 4.089, 2.28], [1.604, 9.499, 3.882], [3.792, 1.12, 6.865], [10.239, 5.746, 4.667]], "W": [[10.533, 6.042, 9.573], [4.914, 6.749, 0.866], [4.854, 4.702, 8.291], [1.368, 7.423, 1.434]]}}, "run_times": ["r²SCAN response to a field in our DFT code, 4 runs (97 to 101 atoms): 30 to 32 s each on one H100."]}